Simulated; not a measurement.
{"formula": "Ca3Au2Zn", "space_group": "P4/mmm", "property": "electric field gradients and quadrupole couplings", "method": {"name": "r²SCAN", "program": "dft", "known_error": "These runs use's own PAW data, which differ from the ground state's."}, "notes": ["The gradients are for atoms at rest. Vzz is the tensor's principal value of largest size. A coupling is the size of eQVzz/h, for the isotope's tabulated quadrupole moment Q (Stone, IAEA, INDC(NDS)-0833, 2021). A site's number counts its element's sites in the structure's order.", "Spin–orbit coupling is left out, which can move the gradients at and beside Au. In our tests it moved some heavy elements' by next to nothing, and Bi's in Bi₂Se₃ by over half."], "caution": "Some of these results are doubtful; see the notes after them.", "structure": {"cell": {"a": 3.615, "c": 10.901}, "sites": [["Ca", "1a", 0, 0, 0], ["Ca", "2g", 0, 0, 0.3288], ["Au", "2h", 0.5, 0.5, 0.1675], ["Zn", "1d", 0.5, 0.5, 0.5]], "relaxed_in": "r²SCAN", "starting_structure": "a calculated one from the Alexandria database"}, "values": {"sites": {"Ca1": {"Vzz_1e21_V_per_m2": null}, "Ca2": {"Vzz_1e21_V_per_m2": 0.02}, "Au": {"Vzz_1e21_V_per_m2": -5.21, "asymmetry": 0.0, "Vzz_axis": "along c", "isotope": "197Au", "quadrupole_coupling_size_MHz": 68.9, "highest_NQR_line_MHz": 34.5}, "Zn": {"Vzz_1e21_V_per_m2": 1.22, "asymmetry": 0.0, "isotope": "67Zn", "quadrupole_coupling_size_MHz": 3.61, "highest_NQR_line_MHz": 1.08}}}, "ground_state": {"method": "r²SCAN", "program": "dft", "energy_above_hull_meV_per_atom": 62, "magnetic_order": "none"}, "notes_on_the_results": {"notes": ["In 10²¹ V/m², Vzz comes out as +0.19 (asymmetry 0.00) at Ca1. That isn't given as a value, since it changes much with the k-points.", "By Löwdin's projections in the DFT code, Au's d orbitals hold 9.71 electrons, and dxy + dx²−y² − (dxz + dyz)/2 − dz² is 0.00, with z along the axis of Vzz. These counts move charge from anions to cations, so they compare only between sites with like neighbours, and to about 0.03 electron. A positive imbalance makes Vzz more positive, but uneven p orbitals, which aren't counted, often outweigh it.", "The gradient at Au is less sure than the known error says. Those of linear gold(I) were 11 to 38% too small, and those of square-planar gold(III) up to 1.9 mm/s off, most of all where the measured one is near zero.", "At Ca2 and Zn, a coarser mesh of k-points may change the gradient by up to a quarter, or by 0.04 × 10²¹ V/m² where it is small.", "At Ca2 the asymmetry comes out as 0.00, and 43Ca's coupling and highest NQR line as 0.016 and 0.003 MHz. Only Vzz is given as a value, and it shows only that the gradient is near zero, since in a metal so small a one may be mostly the k-mesh's noise.", "The remaining notes are on the crystal's structure and ground state.", "Another structure of this formula, one from Alexandria in space group Pnma, lies 41 meV per atom below the crystal.", "Spin–orbit coupling takes the ground state's density of states at the Fermi level from 0.70 to 0.53 per eV per atom. So large a change may come from a sharp peak, and is then unreliable."]}, "run_times": {"this_property": ["r²SCAN single point with electric field gradients (6 atoms, 2,890 k-points): 76 s on 4 vCPUs (Intel Xeon).", "r²SCAN single point with electric field gradients on a coarser k-mesh as a check (6 atoms, 1,296 k-points): 60 s on 4 vCPUs (Intel Xeon).", "r²SCAN single point (6 atoms, 588 k-points): 23 s on 4 vCPUs (Intel Xeon).", "Together these used 11 vCPU-minutes."]}}